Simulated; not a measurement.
{"title": "First ligand exchange, on amorphous HfO₂ with 6.7 OH per nm²: Hf(NEtMe)₄ binds at O–H and loses NEtMe as HNEtMe", "sort": "first ligand exchange", "process": "Steps of this sort occur in a precursor's half-cycle of atomic layer deposition. These molecules and this surface are one of many combinations that were calculated for comparison, and need not be a working process.", "equation": "O–H* + Hf(NEtMe)₄ → O–Hf(NEtMe)₃* + HNEtMe", "notation": "A star marks what is bound to the surface. NEtMe is ethylmethylamido.", "surface": "amorphous HfO₂ with 6.7 OH per nm²", "molecules": ["Hf(NEtMe)₄, tetrakis(ethylmethylamido)hafnium (TEMAH)", "HNEtMe, ethylmethylamine"], "series": [{"series": "on several surfaces: Hf(NEtMe)₄ binds at X–H and loses NEtMe as HNEtMe", "what_changes": "the surface", "here": "amorphous HfO₂ with 6.7 OH per nm²"}, {"series": "on amorphous HfO₂ with 6.7 OH per nm²: M(NEtMe)₄ binds at O–H and loses NEtMe as HNEtMe", "what_changes": "the central atom M", "here": "Hf"}, {"series": "on amorphous HfO₂ with 6.7 OH per nm²: HfL₄ binds at O–H and loses L as HL", "what_changes": "the ligand L", "here": "NEtMe"}, {"series": "on amorphous HfO₂ with 6.7 OH per nm²: Hf(NEtMe)₄ loses one NEtMe after another, the first as it arrives from the gas", "what_changes": "the number of ligands already lost", "here": 0}], "method": {"slab": "The slab was cut from a glass that the learned potential PET-MAD-S 1.6 quenched from the melt, and that r²SCAN+rVV10 relaxed to zero stress. Its lower part is held, and carries three split water molecules. That potential placed the water, and annealed the slab, and r²SCAN+rVV10 then chose among several forms. This is one patch of 1.2 nm² of one glass, whose sites differ from each other and from other patches'. For this record DFT relaxed all but the 49 held atoms of the slab's 105 (Hf₂₈H₁₄O₆₃), in a periodic cell of 11.05 by 10.82 Å at 92° (1.19 nm²) that is 35 Å high. Any DFT that went into making the slab beforehand, as for its lattice constants, was done in our DFT code, another plane-wave PAW code.", "dft": "Plane-wave PAW DFT in VASP 6.6.1, with a cutoff of 500 eV, the Γ point alone, Gaussian smearing of 0.01 eV and a dipole correction. Each gas is one molecule in a box, at the same cutoff. The PAW datasets are VASP's C_GW_new, H_GW, Hf_sv_GW, N_GW_new and O_GW_new, whose projectors are applied in real space on slabs. Structures were converged on r²SCAN+rVV10's own forces, to 0.03 eV/Å unless a doubt says otherwise, by our optimiser, in which a learned potential only chooses the next point. Each energy is then a single point from a fresh start, with its total moment held at a whole number. Where a closed shell on a slab had orbitals that polarise easily, or a narrow gap, a start with opposed moments was tried too, and a triplet if that won, if the gap was narrow or, in r²SCAN+rVV10, if one atom had filled and empty levels close together. A molecule with a small gap was tried at other total moments. Other methods began from r²SCAN+rVV10's moments, and on a slab kept an open shell's total. The lowest state is given, and that search can miss a lower one. The values in HSE06-D3(BJ), rev-vdW-DF2 and RPBE are such single points on r²SCAN+rVV10's structures, and not those methods' own minima or saddles. RPBE has no dispersion term, so can put a state that dispersion binds, as it does a large adsorbed molecule, far too high. Short launches in RPBE start each run, seed its spins, and print the charges of r²SCAN+rVV10's orbitals, which they then hold still. Their energies and forces, of which VASP can warn, aren't used.", "search": "Paths were searched with the potential PET-MAD (PET-MAD-S 1.6, learned from r²SCAN without spin), with D3(BJ) added. From 32 choices of reacting atoms it relaxed 288 poses with the bonds half made, tried to climb from 37 of them to saddles, and drove the bonds from 20 other starts, and found 42 paths, repeats included. The choices were of these sorts: at an OH bonded to one Hf, with that group's own hydrogen; at an OH bonded to two Hf, with that group's own hydrogen; at an OH bonded to one Hf, with the proton of a neighbour, an OH bonded to one Hf; at an OH bonded to one Hf, with the proton of a neighbour, an OH bonded to two Hf; at an OH bonded to two Hf, with the proton of a neighbour, an OH bonded to two Hf; at an OH bonded to two Hf, with that group's own hydrogen, from a start that also touches an OH bonded to one Hf; at an OH bonded to one Hf, with that group's own hydrogen, from a start that also touches an OH bonded to two Hf; at an OH bonded to two Hf, with that group's own hydrogen, from a start that also touches an O atom bonded to three Hf. A second learned potential made 192 further searches for saddles and relaxed 200 poses of the adsorbed gas. 3 of the lowest paths were then tried in DFT. A lower path, or another reaction altogether, may exist. Any barrier between the gas and the path's start wasn't searched for in DFT."}, "known_errors": ["This sort of step missed our check against measurements. Against 4 measured apparent activation energies, of silanes with silica's OH and of water with Al–CH₃, with zero-point terms added, r²SCAN+rVV10 was off by 0.27 eV on average (31% of their mean size), and too low in 2. On the same structures the error was 0.26 eV (30%) in HSE06-D3(BJ), 0.28 eV (33%) in rev-vdW-DF2, 0.48 eV (56%) in RPBE. Of 5 differences over 0.3 eV between those cases, r²SCAN+rVV10 had the right sign in 3, and was off by 0.45 eV (55%) on average. One reference was measured in supercritical CO₂, and one is our slope through two measured rates. No barrier of a metal precursor, or on a nitride, was checked. As a rough test of energies, one molecule's ligand exchanges in r²SCAN+rVV10 released this share of a whole cycle's measured heat, which includes the film's condensation: 72% for Al₂O₃. These checks, and any counts of repeated searches, are from calculations in our DFT code, another code. On our DFT code's structures for 81 cases, VASP's barriers and energies differed from that code's by a mean 0.016 eV in r²SCAN+rVV10 (1.4% of their mean size), by 0.009 eV or less in HSE06-D3(BJ) and RPBE (under 1%), and by 0.031 eV in rev-vdW-DF2 (3%). In the 38 quickest of 64 cases that were repeated whole, r²SCAN+rVV10's values differed by a median 0.013 eV (1%). But three of those searches ended with another path or site, and had values up to fourfold, or 1.5 eV, apart.", "In 97 random steps of this kind, searched with one potential, a second search with twice the tries found a path more than 0.1 eV lower, or one with no barrier, in 16, where barriers averaged 0.9 eV. Three slower ones hadn't ended, and neither search can find a mechanism that wasn't among its routes.", "In our DFT code, a finer k-mesh moved barriers and reaction energies by under 0.01 eV on average (under 1%), and by 0.17 eV at most.", "Energies are electronic ones, extrapolated to no smearing, with no zero-point, thermal or entropy terms and no spin–orbit coupling. They hold for this slab and coverage, and the slab's size wasn't varied for this case."], "doubts": ["Some of these results are doubtful; see the notes after them."], "reacting_bonds": {"site_and_mechanism": "at an OH bonded to two Hf, with that group's own hydrogen, from a start that also touches an OH bonded to one Hf", "bonds_to_form": ["H95–N109", "Hf106–O94"], "bonds_to_break": ["O94–H95"], "pairs_that_the_search_drew_together": ["Hf106–O103"], "bonds_free_to_break_or_stay": ["Hf106–N109"]}, "outcome": "No barrier was found along this path. DFT followed it downhill to the reacted state. It starts 0.25 eV below the reactants apart, with the gas's nearest atom 2.6 Å from one of the surface's. The gas can also stay whole, as the adsorbed complex, and the barrier from that is unknown. The path's largest rise is from the path's end to the products apart.", "values": [{"quantity": "barrier from the path's start to its end", "definition": "No saddle was found, in r²SCAN+rVV10. The other methods didn't test that.", "eV": {"r²SCAN+rVV10": 0.0}}, {"quantity": "largest rise", "definition": "Each method's own largest rise from one state to a later one, between the reactants and the products, among the states that it calculated, but for the adsorbed complex. In r²SCAN+rVV10 it's from the path's end to the products apart.", "eV": {"r²SCAN+rVV10": 0.2, "HSE06-D3(BJ)": 0.03, "rev-vdW-DF2": 0.05, "RPBE": 0.57}, "agreement": "The slab's 3 methods with dispersion span 0.17 eV, or 85% of r²SCAN+rVV10's value."}, {"quantity": "adsorption energy", "definition": "The energy of the adsorbed complex less that of the reactants apart. It's negative where the gas binds, before it reacts. Only places near the reacting sites were searched.", "eV": {"r²SCAN+rVV10": -1.7, "HSE06-D3(BJ)": -1.79, "rev-vdW-DF2": -1.45, "RPBE": 0.49}, "agreement": "The slab's 3 methods with dispersion agree on the sign, and span 0.34 eV, or 20% of r²SCAN+rVV10's value. RPBE, without dispersion, has the opposite sign to r²SCAN+rVV10."}, {"quantity": "reaction energy", "definition": "The energy of the products apart less that of the reactants apart. It's negative where the step releases energy. The surface after was relaxed from this path's end, and may not be in its lowest form.", "eV": {"r²SCAN+rVV10": -2.1, "HSE06-D3(BJ)": -2.3, "rev-vdW-DF2": -1.87, "RPBE": -0.85}, "agreement": "The slab's 3 methods with dispersion agree on the sign, and span 0.43 eV, or 20% of r²SCAN+rVV10's value. RPBE, without dispersion, has the same sign as r²SCAN+rVV10."}, {"quantity": "reaction energy to the lowest product found", "definition": "The same equation's energy, to the lowest product of a separate search over sites and conformers, which a learned potential proposed and DFT relaxed. No path to that product was calculated. This case's series take this value. Its route or site, before it relaxed: at an OH bonded to one Hf, with that group's own hydrogen. In it O100 is bonded to Hf106 and Hf71; Hf106 is bonded to O100, N145, O103, N121 and N133. It's the lower of the two in r²SCAN+rVV10, but in RPBE the product of the plain reaction energy lies lower.", "eV": {"r²SCAN+rVV10": -2.42, "HSE06-D3(BJ)": -2.54, "rev-vdW-DF2": -2.08, "RPBE": -0.11}, "agreement": "The slab's 3 methods with dispersion agree on the sign, and span 0.46 eV, or 19% of r²SCAN+rVV10's value. RPBE, without dispersion, has the same sign as r²SCAN+rVV10."}, {"quantity": "reaction energy before anything leaves", "definition": "The energy of the path's end less that of the reactants apart.", "eV": {"r²SCAN+rVV10": -2.3, "HSE06-D3(BJ)": -2.33, "rev-vdW-DF2": -1.92, "RPBE": 0.57}, "agreement": "The slab's 3 methods with dispersion agree on the sign, and span 0.41 eV, or 18% of r²SCAN+rVV10's value. RPBE, without dispersion, has the opposite sign to r²SCAN+rVV10."}, {"quantity": "desorption energy of what leaves", "definition": "The energy of the products apart less that of the path's end. It includes the surface's relaxation afterwards, and no barrier to it was searched for.", "eV": {"r²SCAN+rVV10": 0.2, "HSE06-D3(BJ)": 0.03, "rev-vdW-DF2": 0.05, "RPBE": -1.41}, "agreement": "The slab's 3 methods with dispersion agree on the sign, and span 0.17 eV, or 85% of r²SCAN+rVV10's value. RPBE, without dispersion, has the opposite sign to r²SCAN+rVV10."}], "notes": ["DFT's first path had no barrier, and ended on the surface, before anything left, at -2.32 eV from the reactants apart in r²SCAN+rVV10. It then tried the proposed paths whose products the potential put lower. This record gives the second path. The first's last energy is -0.93 eV.", "HSE06-D3(BJ)'s exact exchange is on VASP's coarser grid (PRECFOCK = Fast). "], "states": {"about": "All of these are r²SCAN+rVV10's, unless a key names another method. An atom's number is its place in the cell, and a bonded neighbour is any atom within about 1.3 times the sum of the covalent radii, which at a saddle can be a mere contact. Energies count from the surface before the step, with any arriving gas far away. Stiff vibrations are the harmonic ones above 1300 cm⁻¹, of the atoms around the reacting bonds alone. A slab's gap and edges are those of the whole thin slab at its k-points, surface states and underside included, so they aren't the material's own. Where a molecule has no bound empty level, its LUMO is a state of its box. The dipole is the whole cell's, and is positive where its positive end is on top. Bader's charges are from VASP's smooth valence density, in basins that critic2 found, and in tests lay up to 0.23 e from those of our DFT code (about 6% of Si's, and 10% of H's). ", "in_order": [{"state": "the surface before the step", "is": "a minimum", "lengths_Å": {"O94–H95": 0.96}, "stiff_vibrations_per_cm": [3817, 3840], "bonded_neighbours_Å": {"O94": "H95 0.96, Hf84 2.09, Hf55 2.19", "H95": "O94 0.96", "O103": "H104 0.96, Hf55 2.03"}, "bader_charges_e": {"O94": -1.35, "H95": 0.68, "O103": -1.29}, "gap_eV": {"r²SCAN+rVV10": 4.26, "HSE06-D3(BJ)": 5.28}, "band_edges_from_the_vacuum_eV": {"r²SCAN+rVV10": {"highest_filled": -5.68, "lowest_empty": -1.42}, "HSE06-D3(BJ)": {"highest_filled": -6.39, "lowest_empty": -1.11}}, "dipole_e_Å": 0.45}, {"state": "the arriving gas", "is": "a molecule of HfC₁₂H₃₂N₄", "lengths_Å": {"Hf106–N109": 2.04}, "bonded_neighbours_Å": {"Hf106": "N121 2.03, N109 2.04, N145 2.05, N133 2.05", "N109": "C110 1.45, C108 1.45, Hf106 2.04"}, "bader_charges_e": {"Hf106": 2.32, "N109": -1.31}, "homo_lumo_gap_eV": {"r²SCAN+rVV10": 4.3, "HSE06-D3(BJ)": 4.78}}, {"state": "the adsorbed complex", "is": "a minimum off the path, the lowest that was found with the gas whole, which may lie at another site", "energy_eV": -1.7, "lengths_Å": {"Hf106–N109": 2.12, "Hf106–O103": 2.26, "N109–H95": 1.62}, "bonded_neighbours_Å": {"H95": "O94 1.03", "O103": "H104 0.97, Hf55 2.11, Hf106 2.26", "Hf106": "N145 2.06, N121 2.07, N109 2.12, N133 2.14, O103 2.26", "N109": "C110 1.46, C108 1.47, Hf106 2.12"}, "bader_charges_e": {"H95": 0.65, "O103": -1.35, "Hf106": 2.42, "N109": -1.29, "sum over the atoms from the gas": 0.11}, "gap_eV": {"r²SCAN+rVV10": 3.09, "HSE06-D3(BJ)": 3.96}, "dipole_e_Å": 0.45}, {"state": "the path's start", "is": "no minimum, but the point from which DFT's free relaxation began, as the potential's search placed it", "energy_eV": -0.25, "lengths_Å": {"H95–N109": 3.89, "Hf106–O94": 5.76, "O94–H95": 0.96, "Hf106–O103": 5.04, "Hf106–N109": 2.03}}, {"state": "the path's end", "is": "a minimum", "energy_eV": -2.3, "lengths_Å": {"H95–N109": 1.02, "Hf106–O94": 2.28, "O94–H95": 2.41, "Hf106–O103": 2.23, "Hf106–N109": 2.47}, "bonded_neighbours_Å": {"O94": "Hf84 2.06, Hf55 2.13, Hf106 2.28", "H95": "N109 1.02", "O103": "H104 0.96, Hf55 2.12, Hf106 2.23", "Hf106": "N145 2.08, N133 2.08, N121 2.11, N109 2.47, O103 2.23, O94 2.28", "N109": "H95 1.02, C110 1.47, C108 1.49, Hf106 2.47"}, "bader_charges_e": {"O94": -1.32, "H95": 0.46, "O103": -1.3, "Hf106": 2.45, "N109": -1.21}, "gap_eV": {"r²SCAN+rVV10": 3.14, "HSE06-D3(BJ)": 4.04}, "dipole_e_Å": 0.49}, {"state": "the surface after the step", "is": "a minimum", "lengths_Å": {"Hf106–O94": 2.11, "Hf106–O103": 2.21}, "stiff_vibrations_per_cm": [3800], "bonded_neighbours_Å": {"O94": "Hf84 2.04, Hf106 2.11, Hf55 2.16", "O103": "H104 0.96, Hf55 2.13, Hf106 2.21", "Hf106": "N145 2.04, N121 2.04, N133 2.07, O94 2.11, O103 2.21"}, "bader_charges_e": {"O94": -1.31, "O103": -1.33, "Hf106": 2.43}, "gap_eV": {"r²SCAN+rVV10": 3.21, "HSE06-D3(BJ)": 4.1}, "band_edges_from_the_vacuum_eV": {"r²SCAN+rVV10": {"highest_filled": -4.63, "lowest_empty": -1.42}, "HSE06-D3(BJ)": {"highest_filled": -5.24, "lowest_empty": -1.14}}, "dipole_e_Å": 0.46}, {"state": "the leaving gas", "is": "a molecule of C₃H₉N", "lengths_Å": {"H95–N109": 1.02}, "bonded_neighbours_Å": {"H95": "N109 1.02", "N109": "H95 1.02, C110 1.45, C108 1.46"}, "bader_charges_e": {"H95": 0.38, "N109": -1.13}, "homo_lumo_gap_eV": {"r²SCAN+rVV10": 5.12, "HSE06-D3(BJ)": 5.57}}]}, "structures": {"about": "Positions in Å of the reacting groups and the atoms that hold them, with the vacuum along +z. The slab is periodic in its plane, so two bonded atoms may be printed a cell apart. The minima and saddles are r²SCAN+rVV10's.", "the path's start": "Hf55 4.19 4.65 16.79; Hf84 1.93 6.80 15.38; O94 2.96 6.44 17.16; H95 3.15 6.87 18.00; O103 4.89 5.49 18.50; H104 5.64 5.16 19.01; Hf106 2.30 5.59 22.82; C107 3.05 9.49 21.92; C108 2.62 8.13 21.39; N109 3.41 7.01 21.88; C110 4.82 7.09 21.54; H111 3.12 9.48 23.01; H112 4.03 9.79 21.53; H113 2.33 10.27 21.64; H114 2.63 8.16 20.28; H115 1.57 7.96 21.68; H116 5.32 6.17 21.84; H117 4.96 7.22 20.45; H118 5.33 7.92 22.04; C119 0.25 2.50 20.92; C120 0.24 3.51 22.07; N121 0.74 4.83 21.72; C122 -0.14 5.55 20.82; H123 1.26 2.40 20.50; H124 -0.42 2.80 20.11; H125 -0.08 1.52 21.28; H126 -0.78 3.59 22.47; H127 0.86 3.11 22.88; H128 -0.28 5.04 19.85; H129 0.25 6.54 20.60; H130 -1.14 5.67 21.28; C131 5.22 2.58 22.55; C132 3.74 2.94 22.64; N133 3.45 4.06 23.53; C134 3.76 3.78 24.92; H135 5.62 2.33 23.53; H136 5.80 3.41 22.14; H137 5.36 1.70 21.91; H138 3.37 3.19 21.63; H139 3.18 2.04 22.96; H140 3.39 4.59 25.55; H141 4.84 3.69 25.10; H142 3.29 2.84 25.26; C143 -0.97 6.60 24.81; C144 0.33 5.84 25.06; N145 1.51 6.45 24.48; C146 1.96 7.64 25.19; H147 -1.82 6.09 25.27; H148 -1.15 6.69 23.74; H149 -0.93 7.61 25.23; H150 0.22 4.82 24.66; H151 0.48 5.71 26.15; H152 2.13 7.42 26.26; H153 1.25 8.47 25.13; H154 2.91 7.99 24.77", "the path's end": "Hf55 4.12 4.74 16.68; Hf84 1.95 6.79 15.46; O94 2.87 6.37 17.26; H95 4.37 7.92 18.33; O103 4.67 5.39 18.62; H104 5.20 4.78 19.15; Hf106 2.73 6.03 19.51; C107 4.17 10.59 19.49; C108 3.35 9.32 19.40; N109 4.13 8.05 19.31; C110 5.39 8.07 20.08; H111 4.69 10.68 20.45; H112 4.92 10.67 18.69; H113 3.51 11.46 19.41; H114 2.71 9.33 18.52; H115 2.70 9.24 20.26; H116 5.81 7.06 20.10; H117 6.13 8.74 19.64; H118 5.19 8.39 21.10; C119 -0.60 3.09 18.82; C120 0.29 3.98 19.69; N121 0.91 5.10 18.97; C122 -0.10 5.96 18.38; H123 -0.04 2.66 17.98; H124 -1.46 3.63 18.42; H125 -0.98 2.26 19.42; H126 -0.32 4.36 20.53; H127 1.09 3.38 20.12; H128 -0.62 5.49 17.54; H129 0.34 6.89 18.00; H130 -0.87 6.25 19.11; C131 5.43 3.33 21.19; C132 4.02 3.32 20.57; N133 3.24 4.52 20.85; C134 2.66 4.40 22.18; H135 5.38 3.42 22.28; H136 6.03 4.17 20.83; H137 5.96 2.41 20.95; H138 4.10 3.15 19.50; H139 3.48 2.44 20.97; H140 1.92 5.18 22.36; H141 3.41 4.46 22.98; H142 2.15 3.43 22.30; C143 -0.01 8.77 21.05; C144 0.49 7.36 21.36; N145 1.90 7.14 21.05; C146 2.75 7.61 22.12; H147 -1.06 8.89 21.33; H148 0.08 8.98 19.97; H149 0.57 9.53 21.59; H150 -0.11 6.64 20.82; H151 0.32 7.16 22.43; H152 2.37 7.27 23.10; H153 2.86 8.70 22.19; H154 3.76 7.18 22.03"}, "notes_on_the_results": {"doubts": ["In the adsorbed complex the molecule comes within 2.8 Å of its periodic image, so the values are those of a crowded layer."]}, "run_times": ["search for the step's paths with the learned potential PET-MAD and D3(BJ) (154 atoms): 10,231 s on 16 vCPUs (AMD EPYC).", "first guesses at the step's saddles with the learned potential PET-MAD and D3(BJ) (154 atoms): 762 s on 16 vCPUs (Intel Xeon).", "searches for saddles and their ends with a learned potential, and not DFT, 3 runs (154 atoms): 39 to 434 s each on one shared H100.", "turning groups about their bonds, with no energies: 4 s on 4 vCPUs (AMD EPYC).", "relaxations with a learned potential, and not DFT, 2 runs (141 to 154 atoms): 48 to 68 s each on one shared H100.", "checks of the proposed structures with the learned potential PET-MAD and D3(BJ), 2 runs (154 atoms): 91 to 707 s each on 8 vCPUs (Intel Xeon).", "r²SCAN+rVV10 relaxation in VASP, with the learned potential PET-MAD choosing the steps, 11 runs (105 to 154 atoms): 520 to 2,364 s each on 32 vCPUs (AMD EPYC, Intel Xeon).", "r²SCAN+rVV10 single point in VASP, after a rough start in RPBE, 15 runs (105 to 154 atoms): 376 to 1,145 s each on 32 vCPUs (AMD EPYC, Intel Xeon).", "r²SCAN+rVV10 relaxation of a molecule in VASP, with the learned potential PET-MAD choosing the steps, 7 runs (13 to 49 atoms): 145 to 3,867 s each on 8 vCPUs (AMD EPYC, Intel Xeon).", "r²SCAN+rVV10 single point of a molecule in VASP, after a rough start in RPBE, 5 runs (13 to 49 atoms): 126 to 405 s each on 8 vCPUs (AMD EPYC, Intel Xeon).", "r²SCAN+rVV10 search for saddles and their ends in VASP, with the learned potential PET-MAD choosing the steps, 2 runs (154 atoms): 27,596 to 47,870 s each on 32 vCPUs (AMD EPYC, Intel Xeon).", "search for the lowest product with the learned potential PET-MAD and D3(BJ) (154 atoms): 871 s on 16 vCPUs (AMD EPYC).", "relaxations with the learned potential PET-MAD and D3(BJ) (141 atoms): 431 s on 16 vCPUs (AMD EPYC).", "rev-vdW-DF2 single point in VASP, after a rough start in RPBE, 7 runs (105 to 154 atoms): 382 to 1,397 s each on 16 vCPUs (AMD EPYC, Intel Xeon).", "RPBE single point in VASP, after a rough start in RPBE, 7 runs (105 to 154 atoms): 332 to 1,452 s each on 16 vCPUs (AMD EPYC, Intel Xeon).", "HSE06-D3(BJ) single point in VASP, after a rough start in RPBE, 7 runs (105 to 154 atoms): 1,214 to 4,293 s each on 32 vCPUs (AMD EPYC, Intel Xeon).", "rev-vdW-DF2 single point of a molecule in VASP, after a rough start in RPBE, 3 runs (13 to 49 atoms): 57 to 6,478 s each on 8 vCPUs (AMD EPYC, Intel Xeon).", "RPBE single point of a molecule in VASP, after a rough start in RPBE, 3 runs (13 to 49 atoms): 26 to 4,252 s each on 8 vCPUs (AMD EPYC, Intel Xeon).", "HSE06-D3(BJ) single point of a molecule in VASP, after a rough start in RPBE, 3 runs (13 to 49 atoms): 49 to 342 s each on 8 vCPUs (AMD EPYC, Intel Xeon).", "r²SCAN+rVV10 force constants by finite differences in VASP, 8 runs (105 to 154 atoms): 2,921 to 20,975 s each on 32 vCPUs (AMD EPYC, Intel Xeon).", "r²SCAN+rVV10 force constants by finite differences in VASP, 4 runs (13 to 49 atoms): 1,997 to 17,228 s each on 8 vCPUs (AMD EPYC, Intel Xeon)."]}